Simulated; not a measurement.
{"material": "amorphous Si₄₀H₃₀N₃₀ at 2.287 g/cm³", "family": "covalent amorphous films", "design": {"base": "Si", "second": "H", "second_percent": 30, "third": "N", "third_percent": 30, "fourth": null, "fourth_percent": 0, "packing": 91}, "nominal_atomic_percent": {"H": 30.0, "N": 30.0, "Si": 40.0}, "method": "One cell of this glass, which learned potentials quenched from the melt and DFT then relaxed. One cell's values scatter about the glass's. Springs hindered gas molecules from forming while it was hot, and where there is Si they also hinder any O from bonding to C or H. The density is an input. So fast a quench leaves far more dangling bonds than a real film has, and the composition may really crystallise or unmix. VASP then calculated the cells in r²SCAN+rVV10 at one k-point, without spin. A cell counts as relaxed if no force is over 0.15 eV/Å. A learned potential proposes how the ions follow a strain or a field, and directions in which it slides are pinned. That can leave one cell's modulus a fifth too high. The moduli are Voigt's averages, an upper bound. Neighbours are counted within 0.4 Å of the sum of their covalent radii but not across four-membered rings, and their means are over the atoms other than hydrogen. The mean bond length averages each kind of bond's median, and leaves out bonds to hydrogen. The formation energy is from the elements' crystals and molecules, whose runs had their own cutoff and k-meshes, with no correction. The electrons' responses are plain r²SCAN's. The spectrum is of independent electrons on a finer mesh, with the empty bands raised by HSE06's shift. The index is at 633 nm, from ε∞ in a finite field, with that spectrum's dispersion. A defect's absorption can pull a cell's index below √ε∞.", "check_against_measurements": {"summary": "Against measurements on deposited films, at their measured densities, this method's mean error, and its root-mean-square error in a change, were: Young's modulus 15% high and 31% (9 cases, and 4 with no value); index 31% high and 76% (10 cases, and 7 with no value); dielectric constant κ 4% low and 23% (13 cases, and 1 with no value). Over amorphous materials of all sorts, they were 1% high and 2% for 50 bond lengths, and 1% high and 13% for 53 coordination numbers. The index did no better than predicting no change. No formation energy or thermal conductivity was compared.", "properties": {"Young's modulus": {"bar": "missed, with an error in a change of 31%, against a bar of 22% and 143% for predicting no change", "least_change_taken_as_resolved": "37%"}, "dielectric constant κ": {"bar": "missed, with an error in a change of 23%, against a bar of 15% and 40% for predicting no change", "least_change_taken_as_resolved": "27%"}, "mean bond length": {"bar": "missed, with an error in a change of 2.7% among films, against a bar of 2% and 22% for predicting no change", "least_change_taken_as_resolved": "4%"}, "mean coordination number": {"bar": "missed, with an error in a change of 13% (15% among films), against a bar of 10% and 69% for predicting no change", "least_change_taken_as_resolved": "17%"}}, "failed": {"refractive index": "an error in a change of 76%, against a bar of 3.5% and 18% for predicting no change"}}, "atoms_in_the_cell": {"H": 38, "N": 38, "Si": 51}, "density_g_per_cm3": 2.287, "youngs_modulus_gpa": 107.366, "mean_coordination": 3.573, "mean_bond_length_angstrom": 1.86, "formation_energy_ev_per_atom": -0.492, "pressure_gpa": 1.713, "static_dielectric_constant": 7.685, "refractive_index": 2.522, "bulk_modulus_gpa": 71.679, "shear_modulus_gpa": 42.934, "electronic_dielectric_constant": 5.014, "hse06_gap_between_levels_at_gamma_ev": 1.878, "failures": [], "structure_from_the_learned_potential": {"cubic_cell_side_angstrom": 11.33, "positions_angstrom": {"H": [[8.798, 3.948, 1.118], [0.501, 7.195, 7.157], [7.784, 2.964, 4.89], [8.633, 4.584, 3.425], [1.581, 8.25, 9.395], [6.919, 6.317, 5.009], [4.984, 9.156, 7.649], [6.769, 4.756, 1.351], [3.659, 2.428, 6.811], [7.109, 2.722, 2.523], [0.783, 8.085, 4.942], [10.117, 0.47, 6.391], [10.113, 1.754, 4.619], [3.046, 2.154, 10.581], [5.74, 8.909, 11.197], [2.759, 7.102, 0.019], [5.462, 11.298, 10.496], [6.974, 9.856, 9.319], [7.84, 8.669, 6.008], [3.129, 8.226, 1.973], [10.933, 2.832, 0.719], [10.879, 6.733, 0.77], [0.619, 5.287, 3.723], [5.37, 1.447, 4.895], [7.07, 11.019, 3.77], [10.707, 4.727, 2.264], [1.189, 10.923, 5.59], [6.005, 2.904, 0.359], [0.851, 7.416, 2.666], [9.698, 6.21, 4.593], [4.942, 10.658, 5.191], [6.561, 8.095, 7.886], [9.147, 9.877, 7.263], [3.05, 9.441, 4.226], [3.132, 5.857, 1.74], [6.175, 4.659, 5.213], [3.467, 1.504, 8.957], [3.57, 1.998, 1.379]], "N": [[9.671, 0.266, 2.571], [10.187, 1.477, 9.933], [9.157, 7.446, 8.073], [7.691, 8.152, 3.541], [7.608, 7.179, 0.949], [0.862, 8.965, 0.521], [9.54, 6.869, 5.349], [2.935, 6.613, 4.227], [4.259, 5.972, 6.646], [3.741, 7.347, 9.018], [8.101, 1.359, 0.488], [5.475, 6.508, 2.769], [0.644, 3.169, 6.242], [4.501, 4.616, 9.077], [2.042, 4.968, 8.111], [0.712, 1.909, 2.835], [4.749, 8.739, 0.006], [0.949, 1.024, 7.949], [5.656, 0.711, 1.803], [0.747, 0.52, 0.436], [5.161, 9.622, 2.715], [7.688, 10.043, 1.393], [9.877, 9.689, 4.752], [5.122, 8.104, 5.011], [5.112, 6.033, 11.303], [2.863, 10.379, 8.277], [3.116, 10.69, 1.179], [5.504, 0.323, 7.842], [3.236, 0.634, 3.521], [9.948, 8.756, 2.165], [7.47, 1.167, 9.148], [3.247, 1.54, 6.453], [0.434, 9.781, 6.926], [0.839, 10.413, 2.884], [0.143, 10.342, 9.606], [2.79, 8.231, 6.581], [1.082, 0.54, 5.21], [10.657, 5.032, 7.363]], "Si": [[2.564, 3.358, 11.312], [8.536, 4.334, 9.905], [6.307, 7.268, 4.088], [11.267, 2.196, 8.804], [6.348, 11.189, 9.327], [9.488, 3.89, 2.419], [7.597, 4.8, 7.749], [1.41, 1.662, 6.429], [8.126, 2.85, 6.328], [10.192, 10.335, 6.346], [3.939, 0.692, 1.923], [3.9, 5.817, 2.994], [1.111, 10.683, 8.251], [9.365, 6.193, 6.905], [10.285, 1.811, 3.154], [4.89, 4.507, 5.927], [4.666, 4.435, 10.788], [1.09, 8.294, 6.355], [4.035, 9.257, 1.466], [8.746, 8.363, 4.901], [8.928, 11.258, 1.022], [1.038, 4.83, 6.731], [3.582, 5.796, 8.214], [3.778, 7.229, 5.598], [0.849, 2.121, 1.104], [3.925, 1.672, 4.701], [8.54, 1.959, 10.24], [7.449, 7.11, 8.519], [10.05, 7.329, 9.617], [6.248, 6.123, 1.284], [1.298, 4.062, 9.504], [6.477, 10.675, 2.464], [5.549, 3.764, 7.999], [1.791, 5.319, 4.625], [3.795, 0.492, 7.948], [0.449, 8.763, 10.183], [10.329, 3.228, 7.011], [1.495, 0.55, 3.576], [3.513, 3.839, 4.176], [8.15, 6.628, 10.708], [11.325, 7.887, 1.574], [10.738, 0.081, 10.763], [4.508, 9.56, 4.315], [10.641, 5.144, 9.308], [1.413, 10.46, 1.214], [10.439, 10.143, 3.165], [6.59, 1.753, 7.772], [8.237, 8.476, 1.941], [6.706, 1.986, 1.295], [3.615, 8.794, 7.988], [4.074, 7.301, 10.724]]}}, "structure_relaxed_by_dft": {"cubic_cell_side_angstrom": 11.33, "positions_angstrom": {"H": [[8.75, 3.953, 1.197], [0.49, 7.184, 7.227], [7.568, 3.258, 5.185], [8.813, 4.563, 3.525], [1.594, 8.322, 9.322], [6.916, 6.321, 5.022], [4.957, 9.182, 7.681], [6.878, 4.792, 1.425], [3.557, 2.478, 6.812], [7.481, 2.298, 2.889], [0.75, 8.01, 4.961], [10.177, 0.467, 6.362], [10.224, 1.755, 4.557], [3.065, 2.092, 10.57], [5.61, 9.014, 11.003], [2.793, 6.938, 11.327], [5.273, 0.227, 10.541], [6.816, 9.976, 9.599], [7.859, 8.644, 6.027], [3.106, 8.195, 1.936], [11.007, 2.845, 0.683], [10.926, 6.721, 0.75], [0.579, 5.334, 3.711], [5.389, 1.51, 4.908], [7.063, 10.902, 3.864], [10.762, 4.752, 2.151], [1.143, 10.892, 5.577], [6.064, 3.103, 1.058], [0.915, 7.444, 2.65], [9.912, 6.28, 4.614], [4.94, 10.658, 5.173], [6.624, 8.407, 8.051], [9.106, 9.891, 7.24], [3.027, 9.437, 4.216], [3.129, 5.84, 1.684], [6.098, 4.686, 5.058], [3.379, 1.546, 8.927], [3.638, 2.005, 1.389]], "N": [[9.712, 0.274, 2.535], [10.146, 1.519, 9.941], [9.161, 7.435, 8.101], [7.693, 8.154, 3.544], [7.632, 7.196, 0.984], [0.879, 8.978, 0.484], [9.564, 6.876, 5.362], [2.898, 6.605, 4.21], [4.198, 5.945, 6.58], [3.738, 7.304, 8.985], [8.071, 1.402, 0.509], [5.457, 6.499, 2.753], [0.53, 3.134, 6.231], [4.522, 4.582, 8.955], [2.009, 4.918, 8.073], [0.803, 1.879, 2.766], [4.702, 8.678, 11.31], [0.871, 1.018, 7.918], [5.711, 0.693, 1.92], [0.764, 0.523, 0.372], [5.156, 9.567, 2.706], [7.715, 10.053, 1.428], [9.881, 9.694, 4.734], [5.099, 8.089, 4.993], [5.209, 5.967, 11.237], [2.828, 10.393, 8.268], [3.147, 10.695, 1.187], [5.472, 0.371, 7.887], [3.28, 0.607, 3.542], [9.984, 8.75, 2.155], [7.427, 1.229, 9.185], [3.194, 1.583, 6.429], [0.416, 9.765, 6.907], [0.863, 10.402, 2.848], [0.077, 10.34, 9.58], [2.764, 8.232, 6.571], [1.088, 0.507, 5.178], [10.611, 5.01, 7.359]], "Si": [[2.716, 3.37, 11.269], [8.388, 4.418, 9.897], [6.302, 7.259, 4.079], [11.214, 2.223, 8.776], [6.244, 0.004, 9.439], [9.574, 3.901, 2.421], [7.463, 5.076, 7.781], [1.339, 1.648, 6.399], [8.225, 2.172, 5.985], [10.175, 10.342, 6.334], [3.991, 0.689, 1.938], [3.863, 5.825, 2.959], [1.072, 10.687, 8.233], [9.319, 6.169, 6.909], [10.384, 1.808, 3.099], [4.851, 4.506, 5.824], [5.075, 4.288, 10.598], [1.057, 8.261, 6.376], [4.028, 9.226, 1.443], [8.761, 8.351, 4.903], [8.913, 11.287, 1.011], [0.968, 4.768, 6.718], [3.556, 5.748, 8.164], [3.743, 7.231, 5.578], [0.955, 2.152, 1.029], [3.932, 1.687, 4.71], [8.49, 2.044, 10.261], [7.411, 7.273, 8.582], [10.081, 7.298, 9.618], [6.272, 6.112, 1.275], [1.298, 4.021, 9.5], [6.493, 10.615, 2.53], [5.596, 3.759, 7.859], [1.749, 5.318, 4.617], [3.767, 0.521, 7.958], [0.445, 8.77, 10.151], [10.141, 3.193, 6.994], [1.536, 0.523, 3.558], [3.439, 3.827, 4.108], [8.142, 6.734, 10.717], [0.039, 7.889, 1.554], [10.716, 0.112, 10.736], [4.491, 9.548, 4.308], [10.606, 5.085, 9.326], [1.433, 10.476, 1.17], [10.463, 10.145, 3.15], [6.652, 1.752, 7.713], [8.267, 8.479, 1.953], [6.824, 1.98, 1.591], [3.583, 8.785, 7.994], [4.105, 7.194, 10.692]]}}, "run_times": ["melt and quenches on learned NEPs in LAMMPS, and an anneal on PET-MAD-S 1.6, 6 runs (126 to 127 atoms): 3,906 to 7,007 s each on 4 vCPUs (AMD EPYC, Intel Xeon).", "r²SCAN+rVV10 relaxation in VASP, 6 runs (126 to 127 atoms): 265 to 2,026 s each on 16 vCPUs (AMD EPYC, Intel Xeon).", "r²SCAN response to a field in VASP, 4 runs (126 to 127 atoms): 653 to 1,407 s each on 16 vCPUs (AMD EPYC, Intel Xeon).", "r²SCAN+rVV10 force constants in VASP, 4 runs (126 to 127 atoms): 495 to 834 s each on 16 vCPUs (AMD EPYC, Intel Xeon).", "r²SCAN+rVV10 elastic constants in VASP, 6 runs (126 to 127 atoms): 649 to 1,438 s each on 16 vCPUs (AMD EPYC, Intel Xeon).", "HSE06 levels in VASP, 4 runs (126 to 127 atoms): 78 to 173 s each on 16 vCPUs (AMD EPYC).", "r²SCAN optical spectrum in VASP, 4 runs (126 to 127 atoms): 341 to 612 s each on 16 vCPUs (AMD EPYC, Intel Xeon)."]}